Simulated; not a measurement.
{"material": "Pm-3m NbIr₃(110) on Cmcm ZrSi₂(001)", "family": "joints between two conductors", "design": {"substrate": "ZrSi2", "film": "NbIr3", "fit": 1}, "method": "One abrupt interface between two stoichiometric slabs in vacuum, at 0 K, with the film strained to the substrate. Indices are on the axes of each space group's standard setting. Each crystal was relaxed beforehand in r²SCAN+rVV10 in VASP. The learned potential PET-MAD ranked its faces and endings, and with D3 chose the arrangement, and but for magnetic metals and some other magnets set the film's thinning and inner displacements and each slab's far face, which DFT holds as they are. r²SCAN+rVV10 in our DFT code (PAW, 480 eV, dipole correction) relaxed up to 6 Å on each side of the interface, and the same atoms of each slab alone, for up to three pairs of endings. The values are those of the pair with the highest work of separation less the cost of its two cuts, which is the potential's less what the bare slabs gain in DFT.", "check_against_measurements": {"summary": "The works were compared with published values for 30 pairs. The 6 pairs of solid elements, whose values rest on estimated surface energies, were 0.27 J/m² off (root mean square), but the 24 of a metal on a carbide, nitride or boride, mostly measured as liquid drops and then raised by 28% (the median by which the solid metals' calculated surface energies exceed their liquids' measured surface tensions), were 1.3 J/m² too high on average, and their differences hardly beat predicting none (1.15 against 1.26 J/m²). The work functions of 41 faces, nearly all of elements, were 0.31 eV off, and 0.11 eV too low on average. Works between other compounds, and the distance, are unchecked. About a fifth of the library was added after this comparison: most of its magnets, ordered alloys and semimetals, every crystal of over 24 atoms, and those with Pr, Nd or a noble gas.", "properties": {"work of separation": {"bar": "missed, with an error in a change of 1.18 J/m², against a bar of 0.45 and 1.44 for predicting no change", "least_change_taken_as_resolved": "1.45 J/m²"}, "contact potential": {"bar": "missed, with an error in a change of 0.41 eV, against a bar of 0.30 and 0.82 for predicting no change", "least_change_taken_as_resolved": "0.45 eV"}}}, "warnings": ["Nothing tests how far the two crystals would react in time, or whether this interface could be grown. Other faces, endings or oxygen contents can give very different values."], "substrate": {"formula": "ZrSi2", "space_group": "Cmcm", "lattice_lengths_A": [3.682, 14.811, 3.664], "face": "(001)", "cells_in_the_ending": 1, "outer_planes_before_relaxing": "ZrSi₂, ZrSi₂ at 1.8 Å", "on_the_relaxed_bare_face": "each element's outermost atom lies at a depth of 0.0 Å for Si and 0.2 Å for Zr", "bare_work_function_eV": 4.44}, "film": {"formula": "NbIr3", "space_group": "Pm-3m", "lattice_lengths_A": [3.888, 3.888, 3.888], "face": "(110)", "cells_in_the_ending": 1, "outer_planes_before_relaxing": "Ir₂, NbIr at 1.4 Å, Ir₂ at 2.7 Å", "on_the_relaxed_bare_face": "each element's outermost atom lies at a depth of 0.0 Å for Ir and 1.2 Å for Nb", "note": "The lattice lengths are the unstrained crystal's, and the bare levels the strained film's.", "bare_work_function_eV": 4.67}, "fit": "4 cells of NbIr₃(110) on 3 of ZrSi₂(001), with [1-1-2] along [310], in 81.8 Å² and 143 atoms; the film is strained by +0.4% and −4.8% in the plane and +1.8% along its normal", "values": {"work_of_separation_J_per_m2": 4.58, "shortest_distance_across_A": 2.27, "contact_potential_eV": 0.23}, "standard_errors": {}, "definitions": {"work_of_separation_J_per_m2": "The energy to part the interface into two relaxed slabs, with the film still strained.", "shortest_distance_across_A": "The shortest distance between an atom of the substrate and one of the film.", "contact_potential_eV": "The film's work function less the substrate's, on the bare faces that join."}, "search": ["the learned potential PET-MAD, with D3's dispersion, relaxed 32 placings of 2 pairs of endings, and has a work of separation of 4.89 J/m² for this one", "ZrSi₂ ends, before relaxing and in one cell of its face, in ZrSi₂, ZrSi₂ at 1.8 Å", "NbIr₃ ends, before relaxing and in one cell of its face, in Ir₂, NbIr at 1.4 Å, Ir₂ at 2.7 Å"], "other_endings": ["in the same DFT with NbIr₃ ending in NbIr, Ir₂ at 1.4 Å, NbIr at 2.7 Å, which ranks 0.88 J/m² behind: contact potential −0.56 eV and work of separation 3.67 J/m², with a bare work function of 3.88 eV for NbIr₃ and Ir–Si nearest across (its joined cell's furthest atom, of Ir, moved 1.61 Å; less sure, for a rearranged joined cell)"], "bonding": "shortest distance across 2.27 Å (Ir–Si, the film's atom first); contacts within 1.17 times their covalent radii and 0.7 Å of both atoms' shortest: Ir–Si 13.4 per nm² at 2.27–2.59 Å, Ir–Zr 9.8 per nm² at 2.72–3.18 Å, Nb–Zr 1.2 per nm² at 3.26 Å", "structure": {"cell_A": [[5.523, 7.406, 0.0], [-5.523, 7.406, 0.0], [0.0, 0.0, 40.32]], "symbols": "Zr Si Si Zr Si Si Zr Si Si Zr Si Si Zr Si Si Zr Si Si Zr Si Si Zr Si Si Zr Si Si Zr Si Si Zr Si Si Zr Si Si Zr Si Si Zr Si Si Zr Si Si Zr Si Si Zr Si Si Zr Si Si Zr Si Si Zr Si Si Zr Si Si Nb Ir Ir Ir Nb Ir Ir Ir Nb Ir Ir Ir Nb Ir Ir Ir Nb Ir Ir Ir Nb Ir Ir Ir Nb Ir Ir Ir Nb Ir Ir Ir Nb Ir Ir Ir Nb Ir Ir Ir Nb Ir Ir Ir Nb Ir Ir Ir Nb Ir Ir Ir Nb Ir Ir Ir Nb Ir Ir Ir Nb Ir Ir Ir Nb Ir Ir Ir Nb Ir Ir Ir Nb Ir Ir Ir Nb Ir Ir Ir", "substrate_atoms": 63, "positions_from_the_learned_potential_A": [[1.84, 8.95, 7.62], [-3.68, 6.88, 7.38], [0.0, 11.03, 7.69], [0.0, 13.27, 9.3], [0.0, 8.13, 9.38], [1.84, 11.11, 9.34], [1.84, 8.97, 11.22], [-3.68, 6.6, 11.2], [0.0, 11.12, 11.24], [0.0, 13.25, 13.03], [0.0, 8.18, 13.03], [1.84, 11.11, 13.03], [1.82, 8.95, 14.87], [-3.67, 6.64, 14.86], [0.0, 11.11, 14.88], [0.0, 13.31, 16.63], [0.01, 8.01, 16.81], [1.84, 11.1, 16.69], [1.72, 8.97, 18.71], [-3.77, 6.67, 18.57], [-0.03, 11.19, 18.25], [-1.84, 8.95, 7.62], [3.69, 6.88, 7.38], [1.84, 3.62, 7.69], [1.84, 5.86, 9.3], [-3.68, 8.13, 9.38], [-1.84, 11.11, 9.34], [-1.84, 8.97, 11.22], [3.68, 6.6, 11.2], [1.84, 3.71, 11.24], [1.84, 5.84, 13.03], [-3.68, 8.18, 13.03], [-1.84, 11.11, 13.03], [-1.82, 8.95, 14.86], [3.66, 6.65, 14.87], [1.84, 3.7, 14.85], [1.84, 5.86, 16.69], [-3.63, 8.19, 16.72], [-1.86, 11.1, 16.67], [-1.75, 8.95, 18.63], [3.83, 6.64, 18.62], [1.71, 3.81, 18.47], [0.0, 1.54, 7.62], [0.0, 6.88, 7.38], [-1.84, 3.62, 7.69], [-1.84, 5.86, 9.3], [3.68, 8.13, 9.38], [0.0, 3.7, 9.34], [0.0, 1.57, 11.22], [0.0, 6.6, 11.2], [-1.84, 3.71, 11.24], [-1.84, 5.84, 13.03], [3.68, 8.18, 13.03], [-0.0, 3.7, 13.03], [-0.0, 1.54, 14.85], [0.01, 6.65, 14.87], [-1.84, 3.69, 14.85], [-1.84, 5.84, 16.64], [3.64, 8.21, 16.76], [-0.0, 3.66, 16.59], [0.03, 1.6, 18.49], [-0.07, 5.67, 18.86], [-1.72, 3.79, 18.51], [4.1, 9.02, 32.94], [1.34, 9.02, 32.92], [-0.06, 14.58, 31.7], [2.74, 7.17, 31.69], [1.34, 9.02, 30.25], [4.1, 9.02, 30.28], [2.72, 7.17, 28.85], [-0.05, 14.58, 28.85], [4.1, 9.02, 27.46], [1.34, 9.03, 27.46], [-0.04, 14.58, 26.06], [2.72, 7.17, 26.06], [1.35, 9.03, 24.65], [4.1, 9.02, 24.65], [2.74, 7.18, 23.29], [-0.05, 14.57, 23.23], [4.11, 9.01, 21.73], [1.38, 9.04, 21.89], [-0.03, 14.43, 20.36], [2.69, 7.12, 20.54], [-1.43, 12.73, 32.94], [1.34, 5.32, 32.92], [-0.06, 10.87, 31.7], [-2.79, 10.87, 31.69], [1.34, 5.32, 30.25], [-1.42, 12.73, 30.28], [-2.8, 10.88, 28.85], [-0.05, 10.88, 28.85], [-1.43, 12.73, 27.46], [1.34, 5.32, 27.46], [-0.04, 10.88, 26.06], [-2.81, 10.88, 26.06], [1.33, 5.32, 24.63], [-1.43, 12.72, 24.65], [-2.84, 10.87, 23.29], [-0.03, 10.86, 23.3], [-1.42, 12.67, 21.84], [1.33, 5.35, 21.91], [-0.03, 10.8, 20.5], [-2.79, 10.86, 20.54], [-1.43, 9.02, 32.94], [-4.18, 9.02, 32.92], [-0.06, 7.17, 31.7], [-2.79, 7.17, 31.69], [-4.19, 9.02, 30.25], [-1.42, 9.02, 30.28], [-2.8, 7.17, 28.85], [-0.05, 7.17, 28.85], [-1.43, 9.02, 27.46], [-4.19, 9.03, 27.46], [-0.04, 7.17, 26.06], [-2.81, 7.17, 26.06], [-4.21, 9.02, 24.61], [-1.43, 9.03, 24.67], [-2.82, 7.18, 23.3], [-0.03, 7.2, 23.29], [-1.45, 9.04, 21.89], [-4.22, 9.03, 21.83], [-0.04, 7.3, 20.49], [-2.8, 7.18, 20.57], [-1.43, 5.32, 32.94], [1.34, 12.73, 32.92], [-0.06, 3.47, 31.7], [2.74, 10.87, 31.69], [1.34, 12.73, 30.25], [-1.42, 5.32, 30.28], [2.72, 10.88, 28.85], [-0.05, 3.47, 28.85], [-1.43, 5.32, 27.46], [1.34, 12.73, 27.46], [-0.04, 3.47, 26.06], [2.72, 10.88, 26.06], [1.33, 12.73, 24.63], [-1.42, 5.33, 24.65], [2.74, 10.87, 23.29], [-0.06, 3.46, 23.24], [-1.41, 5.37, 21.85], [1.34, 12.69, 21.91], [-0.02, 3.6, 20.38], [2.7, 10.9, 20.53]], "relaxed_positions_A": [[1.84, 8.95, 7.62], [-3.68, 6.88, 7.38], [0.0, 11.03, 7.69], [0.0, 13.27, 9.3], [0.0, 8.13, 9.38], [1.84, 11.11, 9.34], [1.84, 8.97, 11.22], [-3.68, 6.6, 11.2], [0.0, 11.12, 11.24], [0.0, 13.25, 13.03], [0.0, 8.18, 13.03], [1.84, 11.11, 13.03], [1.82, 8.93, 14.88], [-3.68, 6.67, 14.87], [-0.01, 11.1, 14.89], [-0.0, 13.28, 16.65], [-0.0, 8.02, 16.83], [1.84, 11.09, 16.72], [1.71, 8.99, 18.75], [-3.75, 6.69, 18.59], [-0.07, 11.16, 18.29], [-1.84, 8.95, 7.62], [3.69, 6.88, 7.38], [1.84, 3.62, 7.69], [1.84, 5.86, 9.3], [-3.68, 8.13, 9.38], [-1.84, 11.11, 9.34], [-1.84, 8.97, 11.22], [3.68, 6.6, 11.2], [1.84, 3.71, 11.24], [1.84, 5.84, 13.03], [-3.68, 8.18, 13.03], [-1.84, 11.11, 13.03], [-1.83, 8.93, 14.87], [3.66, 6.66, 14.88], [1.84, 3.69, 14.86], [1.82, 5.83, 16.7], [-3.65, 8.22, 16.75], [-1.88, 11.08, 16.68], [-1.77, 8.95, 18.63], [3.81, 6.56, 18.65], [1.7, 3.76, 18.49], [0.0, 1.54, 7.62], [0.0, 6.88, 7.38], [-1.84, 3.62, 7.69], [-1.84, 5.86, 9.3], [3.68, 8.13, 9.38], [0.0, 3.7, 9.34], [0.0, 1.57, 11.22], [0.0, 6.6, 11.2], [-1.84, 3.71, 11.24], [-1.84, 5.84, 13.03], [3.68, 8.18, 13.03], [0.0, 3.7, 13.03], [-0.01, 1.52, 14.87], [-0.0, 6.66, 14.88], [-1.85, 3.69, 14.86], [-1.84, 5.82, 16.66], [3.63, 8.17, 16.79], [-0.01, 3.62, 16.62], [-0.02, 1.59, 18.52], [-0.12, 5.63, 18.93], [-1.73, 3.76, 18.51], [4.13, 9.03, 32.98], [1.37, 9.03, 32.96], [-0.03, 14.59, 31.74], [2.77, 7.18, 31.73], [1.37, 9.04, 30.3], [4.13, 9.04, 30.32], [2.75, 7.18, 28.89], [-0.02, 14.59, 28.89], [4.13, 9.04, 27.5], [1.37, 9.04, 27.5], [-0.01, 14.59, 26.1], [2.75, 7.19, 26.1], [1.38, 9.04, 24.69], [4.14, 9.03, 24.69], [2.76, 7.2, 23.34], [-0.02, 14.58, 23.28], [4.13, 9.03, 21.78], [1.4, 9.06, 21.91], [0.01, 14.41, 20.38], [2.74, 7.15, 20.56], [-1.39, 12.74, 32.98], [1.37, 5.33, 32.96], [-0.03, 10.89, 31.74], [-2.76, 10.89, 31.73], [1.37, 5.33, 30.3], [-1.39, 12.74, 30.32], [-2.77, 10.89, 28.89], [-0.02, 10.89, 28.89], [-1.39, 12.74, 27.5], [1.37, 5.33, 27.5], [-0.01, 10.89, 26.1], [-2.78, 10.89, 26.1], [1.36, 5.33, 24.65], [-1.4, 12.74, 24.7], [-2.79, 10.88, 23.33], [-0.01, 10.87, 23.37], [-1.39, 12.68, 21.89], [1.37, 5.37, 21.95], [0.02, 10.86, 20.54], [-2.76, 10.89, 20.55], [-1.39, 9.03, 32.98], [-4.15, 9.03, 32.96], [-0.03, 7.18, 31.74], [-2.76, 7.18, 31.73], [-4.16, 9.04, 30.3], [-1.39, 9.04, 30.32], [-2.77, 7.18, 28.89], [-0.02, 7.18, 28.89], [-1.39, 9.04, 27.5], [-4.16, 9.04, 27.5], [-0.01, 7.19, 26.1], [-2.78, 7.19, 26.1], [-4.17, 9.03, 24.64], [-1.4, 9.04, 24.71], [-2.78, 7.18, 23.34], [-0.01, 7.21, 23.34], [-1.4, 9.05, 21.87], [-4.18, 9.03, 21.88], [0.02, 7.29, 20.52], [-2.77, 7.18, 20.59], [-1.39, 5.33, 32.98], [1.37, 12.74, 32.96], [-0.03, 3.48, 31.74], [2.77, 10.89, 31.73], [1.37, 12.74, 30.3], [-1.39, 5.33, 30.32], [2.75, 10.89, 28.89], [-0.02, 3.48, 28.89], [-1.39, 5.33, 27.5], [1.37, 12.74, 27.5], [-0.01, 3.48, 26.1], [2.75, 10.89, 26.1], [1.36, 12.74, 24.66], [-1.38, 5.34, 24.7], [2.78, 10.88, 23.35], [-0.02, 3.48, 23.29], [-1.37, 5.38, 21.88], [1.39, 12.69, 21.96], [0.02, 3.61, 20.41], [2.75, 10.92, 20.56]], "largest_force_eV_per_A": 0.068}, "run_times": ["structure search with the learned potential PET-MAD and D3 (143 atoms): 340 s on 16 vCPUs (AMD EPYC).", "r²SCAN+rVV10 relaxation of a slab in our DFT code, 5 runs (63 to 143 atoms): 50 to 481 s each on 16 vCPUs (AMD EPYC, Intel Xeon).", "r²SCAN+rVV10 single point of a slab in our DFT code, 2 runs (143 atoms): 223 to 264 s each on 60 vCPUs (Intel Xeon).", "r²SCAN+rVV10 single point of a slab in our DFT code, 3 runs (63 to 80 atoms): 24 to 142 s each on 16 vCPUs (AMD EPYC)."]}